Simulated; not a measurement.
{"formula": "Cs5NpSe6", "space_group": "C2/m", "property": "relaxed structure and formation energy", "method": {"name": "r²SCAN+rVV10", "program": "dft", "known_error": "On compounds of Pa to Cm in our tests, with or without rVV10, it missed over 50 measured formation enthalpies by 0.07 to 0.08 eV per atom and 147 volumes by 2.2% on average."}, "notes": ["A learned potential took the relaxation's first steps, and DFT finished it. No distortion of lower symmetry was looked for, except any that an order of spins or orbitals brings, so the crystal may be unstable against one.", "The values with spin–orbit coupling rest on a further run, with no atom moved and the spins started along c. All the others leave it out. With Pa to Cm we haven't tested the coupling's effect on the formation energy against measurement, and it can differ much between functionals and between programs.", "The hull is built from a list of measured and predicted phases of these elements, in the same method. Most of those were relaxed by a learned potential and then loosely by DFT, which in a few left the potential's cell as it was.", "In our tests the cohesive energies of Th to Cm missed by up to 1 eV per atom.", "The states at the Fermi level are averaged over about 0.1 eV.", "A label such as Cs1 counts that element's sites, in the structure's order.", "The formation energy is relative to bcc Cs, α-Np and trigonal Se.", "Our list of phases has no other structure of this formula, so none was compared.", "A partly filled 5f shell has several states in r²SCAN, and a calculation can end in one that is up to 0.1 eV per atom above the lowest, with another gap and another ranking of the magnetic orders.", "The moments on neptunium are the spins alone, without the orbital moment, which opposes the spin and is usually as large or larger. The real moments on neptunium, and their order, may be quite different, or they may vanish.", "Neptunium has no stable isotope, so this crystal is radioactive.", "r²SCAN+rVV10 can give a metal moments that are too large, or that the real one lacks, and can choose the wrong order."], "caution": "Some of these results are doubtful; see the notes after them.", "structure": {"cell": {"a": 8.661, "b": 14.542, "c": 8.166, "beta": 110.18}, "sites": [["Cs", "2a", 0, 0, 0], ["Cs", "4g", 0, 0.3126, 0], ["Cs", "4h", 0, 0.1613, 0.5], ["Np", "2d", 0, 0.5, 0.5], ["Se", "4i", 0.3221, 0, 0.7133], ["Se", "8j", 0.1964, 0.3681, 0.6992]], "relaxed_in": "r²SCAN+rVV10", "before_relaxation": {"source": "a calculated one from the Alexandria database", "space_group": "C2/m", "cell": {"a": 8.709, "b": 14.893, "c": 8.455, "beta": 110.45}, "sites": [["Cs", "2a", 0, 0, 0], ["Cs", "4g", 0, 0.3283, 0], ["Cs", "4h", 0, 0.1654, 0.5], ["Np", "2d", 0, 0.5, 0.5], ["Se", "4i", 0.3152, 0, 0.6961], ["Se", "8j", 0.1931, 0.3719, 0.6973]]}}, "values": {"formation_energy_eV_per_atom": -1.27, "energy_above_hull_meV_per_atom": 117, "cohesive_energy_eV_per_atom": 3.35, "band_gap_eV": 0.0, "states_at_fermi_level_per_eV_per_atom": 0.79, "unenhanced_sommerfeld_coefficient_mJ_per_K2_per_mol_of_atoms": 1.85, "density_g_per_cm3": 4.73, "volume_Å3_per_atom": 40.22, "magnetic_order": "antiferromagnetic", "kind_of_order_is_decided_in_this_method": false, "net_moment_μB_per_formula_unit": 0.0, "formation_energy_with_spin_orbit_eV_per_atom": -1.287, "band_gap_with_spin_orbit_eV": 0.0, "states_at_fermi_level_with_spin_orbit_per_eV_per_atom": 0.72, "dimensions_of_bonding": 3, "is_polar": false, "nearest_neighbours_Å": {"Np–Se": 2.69, "Cs–Se": 3.49}, "neighbours": {"Cs1": "6 Se (4 at 3.49 and 2 at 4.22 Å)", "Cs2": "6 Se (2 at 3.53, 2 at 3.58 and 2 at 3.92 Å)", "Cs3": "6 Se (4 at 3.56 and 2 at 3.60 Å)", "Np": "6 Se (2 at 2.69 and 4 at 2.70 Å) [NpSe₆ octahedron]", "Se1": "1 Np at 2.69 Å and 5 Cs (2 at 3.58, 2 at 3.60 and 1 at 4.22 Å)", "Se2": "1 Np at 2.70 Å and 5 Cs at 3.49 to 3.92 Å"}, "lowest_mixture_of_other_formulas": [{"formula": "Cs2Se2", "space_group": "Pbam", "share_of_atoms": 0.667, "formation_energy_eV_per_atom": -1.179, "structure_is_by_analogy": true}, {"formula": "CsNpSe2", "space_group": "P6_3/mmc", "share_of_atoms": 0.333, "formation_energy_eV_per_atom": -1.803, "structure_is_from": "Alexandria"}], "energy_above_that_mixture_meV_per_atom": 117}, "notes_on_the_results": {"notes": ["The relaxed crystal is itself among the listed phases, one from Alexandria.", "The magnetic order is undecided, since a last start reached a state below the one that is given, and no other orders were tried there.", "The magnetic order is in doubt, since the runs that ranked the orders may have filled the orbitals differently.", "Relaxed from the opposed order's symmetrised structure and larger moments, the crystal reaches a state with parallel spins that lies 8.9 meV per Np below the state that is given.", "Its Fermi level lies about 0.2 eV below a gap of about 0.7 eV, with 2 holes between them for every 24 atoms. r²SCAN puts the filled 5f levels of neptunium too high and the empty ones too low, which can close a gap."]}, "run_times": {"relaxation_and_ground_state": ["The learned potential PET-OMat, first guess at the structure, which DFT may not use (12 atoms): 10 s on 4 vCPUs (AMD EPYC).", "r²SCAN+rVV10 single point, 6 runs (12 atoms): from 50 s (3×3×3 k-mesh, light settings) to 4.5 min (24 k-points, spin-polarised, light settings) on 4 vCPUs (Intel Xeon), summing to 18 min.", "r²SCAN+rVV10 single point, 16 runs (spin-polarised): from 44 s (24 atoms, 12 k-points, light settings) to 5.1 min (24 atoms, 18 k-points, light settings) on 16 vCPUs (Intel Xeon), summing to 35 min.", "r²SCAN+rVV10 relaxation, 6 runs (spin-polarised): from 3.5 min (12 atoms, 192 k-points, 2 steps) to 14 min (12 atoms, 100 k-points, 8 steps) on 16 vCPUs (Intel Xeon), summing to 46 min.", "r²SCAN+rVV10 single point with band energies (24 atoms, 100 k-points, bands at 86 k-points, spin-polarised): 5.7 min on 16 vCPUs (Intel Xeon).", "r²SCAN+rVV10 single point with density of states (24 atoms, 18 k-points, 144-point k-mesh for the density of states, spin-polarised): 2.9 min on 16 vCPUs (Intel Xeon).", "r²SCAN+rVV10+SOC single point with density of states (24 atoms, 18 k-points, 144-point k-mesh for the density of states): 1.7 h on 32 vCPUs (Intel Xeon).", "Together these used 80 vCPU-hours."]}}